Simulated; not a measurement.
{"formula": "ZnMnAsO6", "space_group": "P-31c", "property": "band gap", "method": {"name": "HSE06, without phonons or spin–orbit coupling", "program": "The DFT code, with its own PAW data", "known_error": "In our tests on 44 magnetic insulators of 3d metals, HSE06 missed the measured gap, mostly an edge of absorption, by 0.7 eV on average, and was usually too wide."}, "notes": ["HSE06 can hold up moments and open a false gap in a compound that is really a metal, as many with one d electron or a mixed valence are.", "The remaining notes are on the crystal's structure and ground state.", "r²SCAN+U can choose the wrong magnetic order, or give one to a crystal that really has none."], "caution": "The crystal's structure or ground state is in some doubt; see the notes after the results.", "values": {"band_gap_eV": 0.2, "gap_type": null, "least_direct_gap_eV": null, "sizes_of_the_largest_moments_within_atomic_spheres_μB": {"Mn": 2.69, "O": 0.37}}, "structure": {"cell": {"a": 4.853, "c": 8.722}, "sites": [["Zn", "2b", 0, 0, 0], ["Mn", "2c", "1/3", "2/3", 0.25], ["As", "2d", "2/3", "1/3", 0.25], ["O", "12i", 0.0088, 0.3633, 0.6352]], "relaxed_in": "r²SCAN+U (U = 1.7 eV on Mn)", "starting_structure": "a calculated one from the Alexandria database"}, "ground_state": {"method": "r²SCAN+U", "program": "dft", "energy_above_hull_meV_per_atom": 101, "band_gap_eV": 0.0, "magnetic_order": "ferromagnetic"}, "notes_on_the_results": {"notes": ["By itself the majority spin has a gap of 0.20 eV, and the minority spin one of 3.73.", "The band edges were sought over the whole zone, but the least direct gap wasn't.", "HSE06's state is the lowest that the DFT code found in a search among other orbitals, spin states and valences, in the ground state's cell and magnetic order.", "It lies 4.1 meV per atom below the state that HSE06 reaches without a search, which has no gap.", "Atoms of O whose moments are alike in size in r²SCAN+U, at about 0.15 μB, have from 0.01 to 0.37 μB in it.", "Its electrons have less symmetry than the structure, which wasn't relaxed in that state.", "A distortion would probably widen the gap.", "The search can miss a lower state, and doesn't try orders of the charges or orbitals that need a larger cell.", "The gap is from a k-mesh of 108 points, and changes by under 1% on one of 256.", "The remaining notes are on the crystal's structure and ground state.", "The crystal comes out as a metal with its U, which suits insulators: a U favours moments, and an order of charges or orbitals that would open a gap can be missed."]}, "run_times": {"this_property": ["HSE06 single point (18 atoms, 108 k-points, spin-polarised): 62 s on 16 vCPUs (Intel Xeon).", "HSE06 search for a lower state of the electrons (18 atoms, 108 k-points, spin-polarised): 10 min on 16 vCPUs (Intel Xeon).", "HSE06 single point with a search for the band edges (18 atoms, 108 k-points, spin-polarised): 75 s on 16 vCPUs (Intel Xeon).", "HSE06 single point with a search for the band edges, on a denser k-mesh (18 atoms, 256 k-points, spin-polarised): 5.5 min on 16 vCPUs (Intel Xeon).", "Together these used 4.8 vCPU-hours."]}}